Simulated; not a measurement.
{"formula": "BaAg2Sn2", "space_group": "I4/mmm", "property": "dilute substitutional solute", "of": {"solute": "Ca"}, "method": {"name": "r²SCAN supercell, relaxed in a fixed cell and corrected for its strain", "program": "dft", "known_error": "In pure non-magnetic metals, plain r²SCAN missed 22 measured heats of solution by 0.13 eV on average and up to 0.5, 32 changes of volume by 0.6 Å³ and up to 3.8, with transition metals' the worst, and 18 bindings with a vacancy by 0.07 eV and up to 0.2, and all three heats at saturation were 0.3 to 0.7 eV too high; no compound was checked."}, "notes": ["One atom of Ca took the place of one of Ba or Ag or Sn in a supercell of 50 atoms that repeats every 10.8 Å, and the atoms were relaxed in the fixed cell. Each of three unlike sites was calculated.", "The values leave out spin–orbit coupling."], "caution": "The crystal's structure or ground state is in some doubt; see the notes after the results.", "values": {"replaces": "Ba", "heat_of_solution_from_its_element_eV": -1.25, "chemical_potential_of_the_replaced_atom_for_that_heat_from_its_element_eV": -2.04, "heat_of_solution_at_saturation_eV": 0.39, "change_of_volume_Å3_per_solute_atom": -11.4}, "structure": {"cell": {"a": 4.85, "c": 11.504}, "sites": [["Ba", "2a", 0, 0, 0], ["Ag", "4d", 0, 0.5, 0.25], ["Sn", "4e", 0, 0, 0.3746]], "relaxed_in": "r²SCAN", "starting_structure": "a measured one from the Crystallography Open Database"}, "ground_state": {"method": "r²SCAN", "program": "dft", "energy_above_hull_meV_per_atom": 0, "magnetic_order": "none"}, "notes_on_the_results": {"notes": ["Its heat of solution on Ba is −1.25 eV, counted from fcc Ca (space group Fm-3m), so dissolving it gives off heat. That is for the growth of the host that favours the solute most, with a chemical potential, counted from the element at 0 K, of −2.04 eV for Ba, in equilibrium with elemental Ag and solid Ba₃Ag₄Sn₈ (structure by analogy). The heat would be −0.44 eV on Ag and −0.03 eV on Sn, in the growth that favours each. So those differences needn't be site preferences. The Ca prefers the site of Ba to that of Ag by 0.85 eV where the host is grown poorest in Ba, the site of Ba to that of Ag by 0.67 eV where it is poorest in Ag, and the site of Ba to that of Ag by 0.28 eV where it is poorest in Sn. At saturation the heat on Ba is 0.39 eV, with chemical potentials, counted from the elements at 0 K, of −1.63 eV for Ca and −2.04 eV for Ba, in equilibrium with elemental Ag, solid CaAgSn (structure by analogy) and solid Ba₃Ag₄Sn₈ (structure by analogy). That heat depends on how stable solid CaAgSn and solid Ba₃Ag₄Sn₈ really are, for which only a predicted structure was used. The higher the heat at saturation, the less dissolves.", "With the Ca on Ba, relaxing moves the nearest atoms: 10 Sn by between 0.06 Å inwards and 0.12 Å outwards; 8 Ag by 0.07 Å inwards on average. The Ca stays on the site, and as nearest neighbours has 8 Ag at 3.66 to 3.74 Å and 10 Sn at 3.66 to 4.43 Å. By the cell's stress and the host's bulk modulus, each atom of Ca would shrink the crystal by 11.4 Å³, or 42% of a mean atom's volume. For the fixed cell's strain, 0.01 eV has been taken off its energy there. This state has no moments, and no run started with one on the solute.", "On Ag the Ca would change the volume by +19.3 Å³, and has 4 Sn at 3.05 Å and 4 Ag at 3.31 to 3.35 Å. On Sn it would change the volume by +15.3 Å³, ends 0.84 Å off the site, and has 4 Ag at 3.00 to 3.03 Å and 1 Sn at 3.22 Å.", "No site between the atoms was calculated. Each cell was relaxed again after the Ca had been pushed 0.3 Å off its place, so that no symmetry could hold it. That gained no more than 0.02 eV. A lower form may still have been missed. Zero-point motion and the entropy of vibrations are left out.", "The remaining notes are on the crystal's structure and ground state.", "Learned potentials relaxed some other structures of this formula and put them higher, and DFT didn't calculate them, so one may still be lower."]}, "run_times": {"this_property": ["Choice of a supercell: 2 s on 16 vCPUs (AMD EPYC).", "r²SCAN single point, 9 runs: from 26 s (5 atoms, 1,200 k-points) to 4.9 min (50 atoms, 120 k-points) on 16 vCPUs (AMD EPYC), summing to 18 min.", "r²SCAN relaxation in a fixed cell, 9 runs (50 atoms, 12 k-points): from 37 s (4 steps) to 1.7 min (9 steps) on 16 vCPUs (AMD EPYC), summing to 9.1 min.", "Together these used 7.2 vCPU-hours.", "Its runs, timed or not, include those on the perfect crystal, but not any shared ones behind its elements' energies and its competing phases."]}}